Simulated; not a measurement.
{"formula": "NiIrPt6", "space_group": "I4/mmm", "property": "plasma frequency and Fermi velocity", "method": {"name": "r²SCAN", "program": "The DFT code and BoltzTraP2 26.3.1", "known_error": "In our tests on 28 metals, its plasma frequencies missed the measured ones by 13% in the median and were mostly too high, most of all in the magnets Fe and FeSn, at 1.7 and 2.6 times the measured."}, "notes": ["BoltzTraP2 interpolated the bands from 2669 irreducible k-points. The sums over the Fermi surface are at 300 K, without spin–orbit coupling. The plasma frequency is Drude's, unscreened. All electrons are taken to have one mean free path λ, which isn't calculated. Correlations that make electrons heavier are left out.", "These are the figures of the magnetic order that is given, and can change much with that order.", "The remaining notes are on the crystal's structure and ground state.", "r²SCAN can give a metal moments that are too large, or that the real one lacks, and can choose the wrong order."], "structure": {"cell": {"a": 3.867, "c": 15.699}, "sites": [["Ni", "2a", 0, 0, 0], ["Ir", "2b", 0, 0, 0.5], ["Pt", "4e", 0, 0, 0.2517], ["Pt", "8g", 0, 0.5, 0.1185]], "relaxed_in": "r²SCAN", "starting_structure": "a calculated one from the Alexandria database"}, "values": {"plasma_frequency_eV": 5.37, "rms_fermi_velocity_1e5_m_per_s": 3.79, "resistivity_times_mean_free_path_1e-16_ohm_m2": 7.39, "lowest_plasma_frequency_eV": 4.58, "highest_plasma_frequency_eV": 5.72, "resistivity_times_mean_free_path_along_best_axis_1e-16_ohm_m2": 6.59, "resistivity_times_mean_free_path_along_worst_axis_1e-16_ohm_m2": 9.74, "spin_polarisation_of_current_percent": -7}, "ground_state": {"method": "r²SCAN", "program": "dft", "energy_above_hull_meV_per_atom": 34, "magnetic_order": "ferromagnetic"}, "notes_on_the_results": {"notes": ["The plasma frequency is 5.72 eV in the ab plane and 4.58 along c, with a root mean square of 5.37.", "The resistivity times λ is 6.59 × 10⁻¹⁶ Ω m² in the ab plane and 9.74 along c, with a harmonic mean of 7.39.", "The mean plasma frequency is 3.66 eV for the majority spin and 3.93 eV for the minority spin, which add in squares. In these sums the two spins have 0.38 and 0.75 states per eV and atom, with root-mean-square velocities of 4.47 and 3.39 × 10⁵ m/s. With one relaxation time, the current's spin polarisation is 7%, in favour of the minority spin."]}, "run_times": {"this_property": ["r²SCAN single point with band energies, 16 runs (8 atoms, 800 k-points, spin-polarised): from 12 s (bands at 65 k-points) to 38 s (bands at 387 k-points) on 16 vCPUs (AMD EPYC), summing to 6.0 min.", "BoltzTraP2, band interpolation and Boltzmann transport, 5 runs (8 atoms, 22 bands): from 8 s (65 irreducible k-points) to 67 s (2,669 irreducible k-points) on 4 vCPUs (AMD EPYC), summing to 1.9 min.", "Together these used 1.7 vCPU-hours."]}}